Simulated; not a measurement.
{"series": "Ions by the loss of F from MoFX (X doubly bound), in the gas", "what_changes": "the ligand X", "about": "These values are gathered from the members' own records, and the series may have further members that aren't given here. A pair of members is compared in the methods that have both. The methods disagree on it if two put it in opposite orders, each by more than any stated margin, and it's otherwise too close to tell if one is within that margin. Signs are counted likewise. A percentage is null where the mean size is within the margin. Agreement between methods doesn't show that they're right.", "quantities": [{"quantity": "the threshold at 0 K of dissociative attachment, with the electron on what is lost, in eV", "methods_and_checks": ["A threshold is the least energy that an electron has to bring for the parts at rest, with no barrier or resonance calculated, and a negative one means that the step gives out energy. Single points in PySCF, in a triple-zeta basis with diffuse functions (quadruple zeta for CCSD(T)), on ωB97X-D3(BJ) structures, with a shared spin–orbit shift and, unless the value is vertical, zero-point energy. A member may never have been made. Each ion has the lowest form that any start reached. Other isomers weren't searched for, and may lie lower. Thresholds of attachment aren't checked against measurements."], "members": [{"member": "e⁻ + MoOF → MoO + F⁻ (X = O)", "ωB97M-V": 2.68, "PBE0-D3(BJ)": 2.63, "r²SCAN-D4": 2.71, "B2GP-PLYP-D3(BJ)": 2.7, "CCSD(T)": 2.71}, {"member": "e⁻ + MoSF → MoS + F⁻ (X = S)", "ωB97M-V": 2.32, "PBE0-D3(BJ)": 2.26, "r²SCAN-D4": 2.38, "B2GP-PLYP-D3(BJ)": 2.38, "CCSD(T)": 2.36}, {"member": "e⁻ + Mo(NtBu)F → Mo(NtBu) + F⁻ (X = NtBu, tert-butylimido)", "note": "The methods disagree on the spin of Mo(NtBu): the quintet is lower in PBE0-D3(BJ) and r²SCAN-D4, by up to 0.35 eV. The relaxed Mo(NtBu) is taken as the triplet in every method. In the reference determinant of CCSD(T), Mo(NtBu) is a mixture of spins (⟨S²⟩ is 2.23, against 2.00 for a pure triplet), which makes CCSD(T) and B2GP-PLYP-D3(BJ) less sure.", "ωB97M-V": 2.86, "PBE0-D3(BJ)": 3.16, "r²SCAN-D4": 3.38, "B2GP-PLYP-D3(BJ)": 2.88, "CCSD(T)": 2.82}], "agreement": {"margin": 0.05, "all methods": {"on_each_member's_sign": {"agree": 3, "disagree": 0}, "on_each_pair's_order": {"agree": 3, "disagree": 0}}, "PBE0-D3(BJ) against ωB97M-V": {"on_each_member's_sign": {"agree": 3, "disagree": 0}, "on_each_pair's_order": {"agree": 3, "disagree": 0}, "mean_difference": 0.0633, "mean_absolute_difference_as_percent_of_the_mean_size": 5.2, "mean_absolute_difference_in_changes_between_members_as_percent_of_their_mean_size": 66.7}, "r²SCAN-D4 against ωB97M-V": {"on_each_member's_sign": {"agree": 3, "disagree": 0}, "on_each_pair's_order": {"agree": 3, "disagree": 0}, "mean_difference": 0.203, "mean_absolute_difference_as_percent_of_the_mean_size": 7.8, "mean_absolute_difference_in_changes_between_members_as_percent_of_their_mean_size": 90.7}, "B2GP-PLYP-D3(BJ) against ωB97M-V": {"on_each_member's_sign": {"agree": 3, "disagree": 0}, "on_each_pair's_order": {"agree": 3, "disagree": 0}, "mean_difference": 0.0333, "mean_absolute_difference_as_percent_of_the_mean_size": 1.3, "mean_absolute_difference_in_changes_between_members_as_percent_of_their_mean_size": 7.4}, "CCSD(T) against ωB97M-V": {"on_each_member's_sign": {"agree": 3, "disagree": 0}, "on_each_pair's_order": {"agree": 3, "disagree": 0}, "mean_difference": 0.01, "mean_absolute_difference_as_percent_of_the_mean_size": 1.4, "mean_absolute_difference_in_changes_between_members_as_percent_of_their_mean_size": 14.8}}}, {"quantity": "the threshold at 0 K of dissociative ionisation, in eV", "methods_and_checks": ["A threshold is the least energy that an electron has to bring for the parts at rest, with no barrier or resonance calculated, and a negative one means that the step gives out energy. Single points in PySCF, in a triple-zeta basis with diffuse functions (quadruple zeta for CCSD(T)), on ωB97X-D3(BJ) structures, with a shared spin–orbit shift and, unless the value is vertical, zero-point energy. A member may never have been made. Each ion has the lowest form that any start reached. Other isomers weren't searched for, and may lie lower. The check that follows covers only the members that are marked as within it. On 16 measured thresholds of dissociative ionisation (of halomethanes, three hydrides and three carbonyls), ωB97M-V is off by a mean of 0.25 eV (2.1%), which passes the limit of 3% that was set beforehand, as do its trends."], "members": [{"member": "e⁻ + MoOF → MoO⁺ + F + 2 e⁻ (X = O)", "note": "The methods disagree on the spin of MoO⁺: the doublet is lower in ωB97M-V, by up to 0.10 eV. The relaxed MoO⁺ is taken as the quartet in every method.", "ωB97M-V": 13.55, "PBE0-D3(BJ)": 13.48, "r²SCAN-D4": 13.67, "B2GP-PLYP-D3(BJ)": 13.44, "CCSD(T)": 13.47}, {"member": "e⁻ + MoSF → MoS⁺ + F + 2 e⁻ (X = S)", "note": "In the reference determinant of CCSD(T), MoS⁺ is a mixture of spins (⟨S²⟩ is 4.11, against 3.75 for a pure quartet), which makes CCSD(T) and B2GP-PLYP-D3(BJ) less sure.", "ωB97M-V": 13.0, "PBE0-D3(BJ)": 12.92, "r²SCAN-D4": 13.13, "B2GP-PLYP-D3(BJ)": 13.05, "CCSD(T)": 12.97}, {"member": "e⁻ + Mo(NtBu)F → Mo(NtBu)⁺ + F + 2 e⁻ (X = NtBu, tert-butylimido)", "note": "In the reference determinant of B2GP-PLYP-D3(BJ), Mo(NtBu)⁺ is a mixture of spins (⟨S²⟩ is 4.16, against 3.75 for a pure quartet), which makes B2GP-PLYP-D3(BJ) less sure.", "ωB97M-V": 12.19, "PBE0-D3(BJ)": 12.03, "r²SCAN-D4": 12.18, "B2GP-PLYP-D3(BJ)": 12.24, "CCSD(T)": 12.2}], "agreement": {"margin": 0.05, "all methods": {"on_each_member's_sign": {"agree": 3, "disagree": 0}, "on_each_pair's_order": {"agree": 3, "disagree": 0}}, "PBE0-D3(BJ) against ωB97M-V": {"on_each_member's_sign": {"agree": 3, "disagree": 0}, "on_each_pair's_order": {"agree": 3, "disagree": 0}, "mean_difference": -0.103, "mean_absolute_difference_as_percent_of_the_mean_size": 0.8, "mean_absolute_difference_in_changes_between_members_as_percent_of_their_mean_size": 6.6}, "r²SCAN-D4 against ωB97M-V": {"on_each_member's_sign": {"agree": 3, "disagree": 0}, "on_each_pair's_order": {"agree": 3, "disagree": 0}, "mean_difference": 0.08, "mean_absolute_difference_as_percent_of_the_mean_size": 0.7, "mean_absolute_difference_in_changes_between_members_as_percent_of_their_mean_size": 10.3}, "B2GP-PLYP-D3(BJ) against ωB97M-V": {"on_each_member's_sign": {"agree": 3, "disagree": 0}, "on_each_pair's_order": {"agree": 3, "disagree": 0}, "mean_difference": -0.00333, "mean_absolute_difference_as_percent_of_the_mean_size": 0.5, "mean_absolute_difference_in_changes_between_members_as_percent_of_their_mean_size": 11.8}, "CCSD(T) against ωB97M-V": {"on_each_member's_sign": {"agree": 3, "disagree": 0}, "on_each_pair's_order": {"agree": 3, "disagree": 0}, "mean_difference": -0.0333, "mean_absolute_difference_as_percent_of_the_mean_size": 0.3, "mean_absolute_difference_in_changes_between_members_as_percent_of_their_mean_size": 6.6}}}, {"quantity": "the threshold at 0 K of dissociative attachment, with the electron on what remains, in eV", "methods_and_checks": ["A threshold is the least energy that an electron has to bring for the parts at rest, with no barrier or resonance calculated, and a negative one means that the step gives out energy. Single points in PySCF, in a triple-zeta basis with diffuse functions (quadruple zeta for CCSD(T)), on ωB97X-D3(BJ) structures, with a shared spin–orbit shift and, unless the value is vertical, zero-point energy. A member may never have been made. Each ion has the lowest form that any start reached. Other isomers weren't searched for, and may lie lower. Thresholds of attachment aren't checked against measurements."], "members": [{"member": "e⁻ + MoOF → MoO⁻ + F (X = O)", "note": "The methods disagree on the spin of MoO⁻: the sextet is lower in PBE0-D3(BJ) and r²SCAN-D4, by up to 0.23 eV. The relaxed MoO⁻ is taken as the quartet in every method.", "ωB97M-V": 4.83, "PBE0-D3(BJ)": 4.93, "r²SCAN-D4": 5.12, "B2GP-PLYP-D3(BJ)": 5.0, "CCSD(T)": 4.82}, {"member": "e⁻ + MoSF → MoS⁻ + F (X = S)", "ωB97M-V": 4.1, "PBE0-D3(BJ)": 3.93, "r²SCAN-D4": 4.08, "B2GP-PLYP-D3(BJ)": 4.21, "CCSD(T)": 4.19}, {"member": "e⁻ + Mo(NtBu)F → Mo(NtBu)⁻ + F (X = NtBu, tert-butylimido)", "note": "In the reference determinant of B2GP-PLYP-D3(BJ), Mo(NtBu)⁻ is a mixture of spins (⟨S²⟩ is 4.26, against 3.75 for a pure quartet), which makes B2GP-PLYP-D3(BJ) less sure.", "ωB97M-V": 5.4, "PBE0-D3(BJ)": 5.52, "r²SCAN-D4": 5.65, "B2GP-PLYP-D3(BJ)": 5.62, "CCSD(T)": 5.39}], "agreement": {"margin": 0.05, "all methods": {"on_each_member's_sign": {"agree": 3, "disagree": 0}, "on_each_pair's_order": {"agree": 3, "disagree": 0}}, "PBE0-D3(BJ) against ωB97M-V": {"on_each_member's_sign": {"agree": 3, "disagree": 0}, "on_each_pair's_order": {"agree": 3, "disagree": 0}, "mean_difference": 0.0167, "mean_absolute_difference_as_percent_of_the_mean_size": 2.7, "mean_absolute_difference_in_changes_between_members_as_percent_of_their_mean_size": 22.3}, "r²SCAN-D4 against ωB97M-V": {"on_each_member's_sign": {"agree": 3, "disagree": 0}, "on_each_pair's_order": {"agree": 3, "disagree": 0}, "mean_difference": 0.173, "mean_absolute_difference_as_percent_of_the_mean_size": 3.9, "mean_absolute_difference_in_changes_between_members_as_percent_of_their_mean_size": 23.8}, "B2GP-PLYP-D3(BJ) against ωB97M-V": {"on_each_member's_sign": {"agree": 3, "disagree": 0}, "on_each_pair's_order": {"agree": 3, "disagree": 0}, "mean_difference": 0.167, "mean_absolute_difference_as_percent_of_the_mean_size": 3.5, "mean_absolute_difference_in_changes_between_members_as_percent_of_their_mean_size": 8.5}, "CCSD(T) against ωB97M-V": {"on_each_member's_sign": {"agree": 3, "disagree": 0}, "on_each_pair's_order": {"agree": 3, "disagree": 0}, "mean_difference": 0.0233, "mean_absolute_difference_as_percent_of_the_mean_size": 0.8, "mean_absolute_difference_in_changes_between_members_as_percent_of_their_mean_size": 7.7}}}]}